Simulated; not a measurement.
{"formula": "BaThBr6", "space_group": "Pmma", "property": "point defect", "of": {"defect": "interstitial Ba"}, "method": {"name": "DD-RSH-CAM supercell at one k-point, with the atoms held where r²SCAN+rVV10 left them after a search in PBEsol, and corrected for its size", "program": "VASP 6.6.1, with our DFT code for the band gap and the permittivities, and pydefect 0.10.1 for the correction"}, "notes": ["Charges from +2 to 0 were calculated, in a supercell of 48 atoms whose images lie 10.5 Å apart. There, at one mean-value k-point, away from Γ, VASP relaxed six defect structures with PBEsol, and then, with r²SCAN+rVV10, the best at each charge that the defect held. A relaxation stops, often at its first step in the second functional, once it is predicted to gain under 4 meV more in the first or 8 meV in the second, and that gain is counted. One that runs out of steps may have up to 50 meV left. The size correction (after Kumagai and Oba) uses a static permittivity of 7.4 to 14.3 by axis.", "Only its likeliest places were calculated, so a lower one may have been missed. Only the nearest neighbours are listed, so longer bonds may be left out.", "The remaining notes are on the crystal's structure and ground state.", "The gap of a halide in r²SCAN+rVV10 is typically 25 to 35% too narrow, by our tests.", "With spin–orbit coupling a gap in r²SCAN+rVV10 is usually too narrow, so it needn't be nearer the real one than the gap without."], "caution": "Some of these results are doubtful; see the notes after them.", "structure": {"cell": {"a": 9.434, "b": 4.545, "c": 11.584}, "sites": [["Ba", "2e", 0.25, 0, 0.2472], ["Th", "2f", 0.25, 0.5, 0.7682], ["Br", "2e", 0.25, 0, 0.5899], ["Br", "2f", 0.25, 0.5, 0.0405], ["Br", "4i", 0.0717, 0, 0.8622], ["Br", "4j", 0.0366, 0.5, 0.3497]], "relaxed_in": "r²SCAN+rVV10", "starting_structure": "a calculated one from the Materials Project"}, "values": {"host_band_gap_eV": 5.07, "stable_charges": [2, 1, 0], "further_charges_may_be_stable": true, "transition_levels": [{"charges": "+2/+1", "above_valence_band_eV": 4.44, "below_conduction_band_eV": 0.63}, {"charges": "+1/0", "above_valence_band_eV": null, "below_conduction_band_eV": null}]}, "ground_state": {"method": "r²SCAN+rVV10", "program": "our DFT code", "energy_above_hull_meV_per_atom": 45, "magnetic_order": "none"}, "notes_on_the_results": {"notes": ["VASP then ran DD-RSH-CAM on three of the defect's structures and on the perfect cell, with the atoms held. Those are the states that were stable in r²SCAN or might become so, and the hybrid hasn't tested any other charge. The valence-band top is the perfect cell's highest level, moved by r²SCAN's step from its k-point to the true top, and the gap of 5.1 eV is DD-RSH-CAM's by our DFT code. These values leave out spin–orbit coupling, which narrows the ground state's gap by 0.17 eV. DD-RSH-CAM's share of exact exchange falls from 100% at short range to 24% at long range, which is the inverse of the crystal's electronic permittivity, and is half way between at 0.4 Å. Where a band edge is made of f levels, DD-RSH-CAM's gap can be far too wide. In our tests of CeO₂ and ThO₂, whose f shells are empty, it is 5.0 and 7.3 eV, where HSE06 gives 3.6 and 6.1.", "As the Fermi level rises through the gap, the defect's charge goes from +2 to +1, then 0. (+2/+1) lies 4.44 eV above the valence-band top and 0.63 eV below the conduction-band bottom. (+1/0) isn't settled: at a charge of 0, a further electron may well be held like the one before it, but this method can't show by how much. It isn't known whether the defect can turn negative.", "Counting from the valence-band top, the study from r²SCAN+rVV10's energies, in HSE06's gap of 4.0 eV, has (+2/+1) at 3.03 eV; (+1/0) not settled. That puts (+2/+1) 0.97 eV below HSE06's conduction-band bottom. That study's energy at a charge of +1 isn't plain r²SCAN's, whose self-interaction tends to spread a carrier. The trapped electron's energy is taken from its orbital, as calculated in the same structure without that carrier.", "At a charge of +2, it has 6 Br at 3.03 to 3.09 Å. At a charge of +1, with one unpaired electron and 83% of the atoms' spin on one Th, it has 6 Br at 2.99 to 3.09 Å.", "With self-interaction taken out, the study in r²SCAN traps an electron 0.97 eV from the conduction-band bottom, at a charge of +1. Methods can differ by half an eV or more on such a carrier, even on one structure.", "Much of the conduction-band bottom lies on Th, whose 5f levels r²SCAN+rVV10 misplaces, so the defect's levels are less sure than usual."], "on_the_method": {"known_error": "This sort of defect wasn't checked systematically, but donors' levels deeper than 0.1 eV were 0.4 eV from measured ones on average, and anion vacancies' 0.2 eV."}}, "run_times": {"this_property": ["Our DFT code, r²SCAN DFPT permittivity and Born charges with their ground state (16 atoms, 20 k-points, further k-points of its own for the field's response): 22 s on 16 vCPUs (AMD EPYC).", "Our DFT code, RPA@r²SCAN dielectric matrix at one q-point with its ground state (16 atoms, 2 k-points, 2,072 empty bands, 150 eV screening cutoff): 2.1 min on 16 vCPUs (Intel Xeon).", "Our DFT code, DD-RSH-CAM single point (16 atoms, 20 k-points): 3.5 min on 16 vCPUs (Intel Xeon).", "Our DFT code, DD-RSH-CAM's screened stand-in single point with band energies (16 atoms, 20 k-points, bands at 2 k-points): 4.2 min on 16 vCPUs (Intel Xeon).", "Our DFT code, r²SCAN single point, 2 runs (16 atoms): 12 s (20 k-points) and 25 s (84 k-points) on 4 vCPUs (AMD EPYC).", "Our DFT code, r²SCAN single point with band energies, 2 runs (16 atoms, 20 k-points): 8 s (bands at 26 k-points) and 18 s (bands at 55 k-points) on 16 vCPUs (AMD EPYC).", "Our DFT code, HSE06 single point with band energies (16 atoms, 20 k-points, bands at 2 k-points): 3.4 min on 16 vCPUs (Intel Xeon).", "Our DFT code, r²SCAN single point with band energies (16 atoms, 63 k-points, bands at 4 k-points): 12 s on 4 vCPUs (Intel Xeon).", "Our DFT code, r²SCAN DFPT Γ-point phonons, permittivity and Born charges with their ground state (16 atoms, 20 k-points, further k-points of its own for the field's response): 46 s on 16 vCPUs (Intel Xeon).", "pydefect, finite-size charge corrections, 17 runs: 2 to 4 s each on 4 vCPUs, summing to 41 s.", "Its runs, timed or not, include those on the perfect crystal, and the semilocal search for the defect's structures."]}}